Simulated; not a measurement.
{"formula": "ZnPdF6", "space_group": "R-3", "property": "point defect", "of": {"defect": "In on Zn's site"}, "method": {"name": "HSE06 supercell at one k-point, with the atoms held where r²SCAN left them after a search in PBEsol, and corrected for its size", "program": "VASP 6.6.1, with our DFT code for the band gap and the permittivities, and pydefect 0.10.1 for the correction"}, "notes": ["Charges from +1 to −1 were calculated, in a supercell of 64 atoms whose images lie 9.9 Å apart. There, at one mean-value k-point, away from Γ, VASP relaxed nine defect structures with PBEsol, and then, with r²SCAN, the best at each charge that the defect held. A relaxation stops, often at its first step in the second functional, once it is predicted to gain under 4 meV more in the first or 8 meV in the second, and that gain is counted. One that runs out of steps may have up to 50 meV left. The size correction (after Kumagai and Oba) uses a static permittivity of 6.0 to 7.0 by axis.", "Only the nearest neighbours are listed, so longer bonds may be left out.", "In such a compound of Pd, HSE06's gap may be too wide as well as too narrow, and the levels' depths err with it.", "The remaining notes are on the crystal's structure and ground state.", "In our tests on compounds of Rh, Ir, Pd, Pt or Au with oxygen or a halogen, the gap in r²SCAN was typically 30 to 50% narrower than HSE06's, which may itself be too wide."], "caution": "Some of these results are doubtful; see the notes after them.", "values": {"host_band_gap_eV": 3.87, "stable_charges": [1, 0], "further_charges_may_be_stable": true, "transition_levels": [{"charges": "+1/0", "above_valence_band_eV": 2.85, "below_conduction_band_eV": 1.02}]}, "structure": {"cell": {"a": 4.954, "c": 13.646}, "sites": [["Zn", "3a", 0, 0, 0], ["Pd", "3b", 0, 0, 0.5], ["F", "18f", 0.0102, 0.3594, 0.2485]], "relaxed_in": "r²SCAN", "starting_structure": "a measured one from the Crystallography Open Database"}, "ground_state": {"method": "r²SCAN", "program": "our DFT code", "energy_above_hull_meV_per_atom": 0, "magnetic_order": "none"}, "notes_on_the_results": {"notes": ["VASP then ran HSE06 on two of the defect's structures and on the perfect cell, with the atoms held. Those are the states that were stable in r²SCAN or might become so, and the hybrid hasn't tested any other charge. The valence-band top is the perfect cell's highest level, moved by r²SCAN's step from its k-point to the true top, and the gap of 3.9 eV is HSE06's by our DFT code.", "As the Fermi level rises through the gap, the defect's charge goes from +1 to 0. (+1/0) lies 2.85 eV above the valence-band top and 1.02 eV below the conduction-band bottom. No negative state was found to be stable in the gap (but no starting structure put a second electron into the first one's distortion).", "Counting from the valence-band top, the study from r²SCAN's energies, in the same gap, has (+1/0) at 2.43 eV. That study's energy at a charge of 0 isn't plain r²SCAN's, whose self-interaction tends to spread a carrier. The trapped electron's energy is taken from its orbital, as calculated in the same structure without that carrier.", "At a charge of +1, it has 6 F at 2.08 Å, where Zn had 6 F at 2.01 Å. At a charge of 0, with one unpaired electron and 73% of the atoms' spin on one Pd, it has 6 F at 2.00 to 2.10 Å, where Zn had 6 F at 2.01 Å.", "At a charge of 0, HSE06 leaves a force of 1.1 eV/Å, net of any in the perfect cell, on an atom, so that state might gain up to some tenths of an eV by relaxing. With self-interaction taken out, the study in r²SCAN traps an electron 1.43 eV from the conduction-band bottom, at a charge of 0. Methods can differ by half an eV or more on such a carrier, even on one structure.", "At a charge of −1 the extra electrons spread widely from each of the search's usual starting structures that settled in PBEsol, whose conduction band lies too low. So three distorted starting structures were relaxed again at a k-point where that band lies 0.07 eV higher. None gave a settled structure with those electrons localised in the gap. A DX centre isn't ruled out."], "on_the_method": {"known_error": "Twenty donors' levels were 0.13 eV from measured ones on average, but the eight deeper than 0.1 eV were 0.3 off and the worst 1.2."}}, "run_times": {"this_property": ["Our DFT code, r²SCAN single point (8 atoms, 100 k-points): 5 s on 4 vCPUs (AMD EPYC).", "Our DFT code, HSE06 single point with band energies (8 atoms, 100 k-points, bands at 1 k-point): 22 s on 16 vCPUs (AMD EPYC).", "Our DFT code, r²SCAN single point with band energies (8 atoms, 6×6×6 k-mesh, bands at 4 k-points): 6 s on 4 vCPUs (AMD EPYC).", "Our DFT code, r²SCAN DFPT Γ-point phonons, permittivity and Born charges with their ground state (8 atoms, 196 k-points, further k-points of its own for the field's response): 17 s on 16 vCPUs (AMD EPYC).", "pydefect, finite-size charge corrections, 14 runs: 2 to 3 s each on 4 vCPUs, summing to 36 s.", "Its runs, timed or not, include those on the perfect crystal, and the semilocal search for the defect's structures."]}}